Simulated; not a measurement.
{"formula": "ZrCrSi2", "space_group": "Pbam", "property": "magnetic ground state among collinear orders", "method": {"name": "r²SCAN", "program": "dft", "known_error": "On metals of V to Ni other than oxides and halides in our tests, it told rightly whether a magnet has a net moment or is an antiferromagnet in 82 of 96, made strong magnets' net moments 14% too large on average, and gave moments to 13 of 22 that have no magnetic order. Its competing phases and elements may have used one too. Put on one zero, their energies agreed within 0.13 meV per atom in nine of ten, but about one magnetic run in fifty ended in another state."}, "notes": ["The moments are spins alone, and a site's is that within a sphere whose radius is about 0.4 of its atom's shortest bond.", "A label such as Zr1 counts that element's sites, in the structure's order.", "r²SCAN puts the magnetic metals Cr, Fe and Co too low in energy beside many of their compounds, so one that has been made can seem unstable, most of all where that element is among its competing phases.", "r²SCAN can give a metal moments that are too large, or that the real one lacks, and can choose the wrong order."], "caution": "Some of these results are doubtful; see the notes after them.", "values": {"magnetic_order": "antiferromagnetic", "kind_of_order_is_decided_in_this_method": true, "net_moment_μB_per_formula_unit": 0.0, "site_moments_μB": {"Zr1": [0.09, -0.09, 0.02, -0.02], "Cr1": [2.0, -2.0, 1.94, -1.94], "Cr2": [1.83, -1.83, 1.73, -1.73], "Si3": [0.03, -0.03, 0.0]}, "list_of_orders": [{"order": "the ground state's order (spins opposed in all of the Cr1–Cr2 pairs at 2.61 Å, none of the Cr1–Cr1 pairs at 3.85 Å and half of the Cr1–Cr2 pairs at 4.57 Å)", "energy_meV_per_magnetic_atom": -76}, {"order": "spins opposed in half of the Cr1–Cr2 pairs at 2.61 Å, none of the Cr1–Cr1 pairs at 3.85 Å and half of the Cr1–Cr2 pairs at 4.57 Å", "energy_meV_per_magnetic_atom": -69}, {"order": "spins opposed in all of the Cr1–Cr2 pairs at 2.61 Å, none of the Cr1–Cr1 pairs at 3.85 Å and all of the Cr1–Cr2 pairs at 4.57 Å", "energy_meV_per_magnetic_atom": -60}, {"order": "parallel spins", "energy_meV_per_magnetic_atom": 0}]}, "structure": {"cell": {"a": 9.216, "b": 9.92, "c": 7.947}, "sites": [["Zr", "4g", 0.1695, 0.181, 0], ["Zr", "8i", 0.1723, 0.453, 0.2465], ["Cr", "4e", 0, 0, 0.2464], ["Cr", "8i", 0.0797, 0.7523, 0.25], ["Si", "4g", 0.0373, 0.617, 0], ["Si", "4g", 0.128, 0.8973, 0], ["Si", "4h", 0.0364, 0.6191, 0.5], ["Si", "4h", 0.1171, 0.9011, 0.5], ["Si", "8i", 0.1712, 0.1819, 0.3514]], "relaxed_in": "r²SCAN", "starting_structure": "a calculated one from the Materials Project"}, "ground_state": {"method": "r²SCAN", "program": "dft", "energy_above_hull_meV_per_atom": 37}, "notes_on_the_results": {"notes": ["By their coarse meshes of k-points, the list's energies can be several meV off.", "Spins are opposed in all of the Cr1–Cr2 pairs at 2.56 Å.", "This is the lowest state found from 74 collinear starts. The list's distances and energies, per Cr, are from rougher runs with fewer k-points, on one structure close to the final one. With the two compared states relaxed and with the full k-points, this state lies 74 meV per Cr below parallel spins. The list leaves out further states, from −53 up.", "By our own fit to the orders' energies, the couplings compete. So a non-collinear order, which this search leaves out, may be lower.", "In its magnetic order, a distortion shifts atoms by up to 0.02 Å, which is averaged out in the structure that is given."]}}